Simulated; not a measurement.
{"formula": "KBr", "space_group": "Fm-3m", "property": "the electronic and static permittivities, Born charges and optical vibrations at Γ", "method": {"name": "the dielectric response, starting from the crystal as relaxed in B3LYP", "program": "our DFT code", "run_in": "B3LYP", "as_run": ["Our DFT code calculated the response to a field and the vibrations at Γ by perturbation theory in B3LYP, for the relaxed crystal."], "by_quantity": ["birefringence: B3LYP, of the electrons alone, at long wavelengths; in size", "refractive index: B3LYP, of the electrons alone, at long wavelengths"], "in_general": "Perturbation theory gives the electronic permittivity and, except in most magnets, the Born charges. Where it can't take the ground state's functional, another stands in. Harmonic vibrations give the ions' part. Against measurements, r²SCAN's electronic permittivity was typically 5% off (HSE06's 2%), at worst 31% high or 66% low, and the top frequency 3%. Across 120 crystals, r²SCAN's static permittivity was typically 4% off below 20, and 21% above. Our DFT code gives the electrons' response and force constants. A repeat uses VASP. Our own scripts take slopes where runs give only forces or Berry phases, impose symmetry and sum rules, find the modes, and apply Gonze and Lee's formulas."}, "notes": ["Our DFT code calculated the response to a field and the vibrations at Γ by perturbation theory in B3LYP, for the relaxed crystal."], "values": {"electronic_permittivity": 2.36, "static_permittivity": 5.5, "refractive_index": 1.536, "birefringence": 0, "lowest_optical_vibration_at_Γ_in_cm⁻¹": 99, "highest_vibration_at_Γ_without_the_longitudinal_shift_in_cm⁻¹": 99, "highest_vibration_at_Γ_with_the_longitudinal_shift_in_cm⁻¹": 152}, "structure": {"cell": {"a": 6.743}, "sites": [["K", "4a", 0, 0, 0], ["Br", "4b", 0.5, 0.5, 0.5]], "relaxed_in": "B3LYP", "starting_structure": "a measured one from the Crystallography Open Database"}, "notes_on_the_results": {"notes": ["Electronic permittivity ε∞, with the ions held: 2.36. Well below the gap and above the vibrations, the mean gives a refractive index of 1.536.", "Born charges in e, as means over directions: K +1.13, Br −1.13.", "Static permittivity, with the ions free and the cell held: 5.52. The ions' part comes from the vibration at 99 cm⁻¹, whose kinetic energy is 67% K and 33% Br.", "Optical vibrations at Γ, without the longitudinal shift, in cm⁻¹: 99* (×3). Those marked * are infrared-active. With the field that a long polar wave brings, the highest frequency in any direction is 152 cm⁻¹."]}, "run_times": {"this_calculation": ["Our DFT code, B3LYP DFPT Γ-point phonons with their ground state (2 atoms, 5×5×5 k-mesh): 18 s on 16 vCPUs (Intel Xeon).", "Our DFT code, B3LYP single point (2 atoms, 3×3×3 k-mesh): 2 s on 16 vCPUs (Intel Xeon).", "Our DFT code, B3LYP DFPT permittivity and Born charges with their ground state, 2 runs (2 atoms): 4 s (3×3×3 k-mesh) and 9 s (5×5×5 k-mesh) on 16 vCPUs (Intel Xeon).", "Together these used 8.8 vCPU-minutes."]}}